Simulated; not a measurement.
{"step": "HI* + O* → OH* + I*", "face": "CsCl-type RuSi(110)", "about": "Part of a network of reactions for the thermal atomic layer deposition of RuSi on itself. The slab was cut from the crystal at rev-vdW-DF2's lattice (a = 2.931 Å), and is 6.3 Å thick, with its lowest 50% of atoms held and Ru and Si outermost. In rev-vdW-DF2 it had the lowest surface energy of 8 endings of 5 low-index faces that aren't polar, each in its smallest cell, at chemical potentials midway between those of the film's equilibria with its two neighbouring solids. In rev-vdW-DF2's tests of this slab with Cl, CO and an adatom, a finer k-mesh than the energies' moved an energy of adsorption by up to 0.03 eV (1.5%), a wider cell (where the site was the same) by 0.02 eV (1.1%), and more held layers by 0.04 eV (2.2%), where the percentages are of those energies' mean size. The film is taken to be this form of the crystal, though it may grow in another, or be amorphous.", "method": "Plane-wave PAW DFT in our DFT code. rev-vdW-DF2 made the structures and vibrations, from starts that learned potentials proposed, and r²SCAN+rVV10, optB88-vdW and RPBE are single points on those structures. optB88-vdW is close kin to rev-vdW-DF2, so their agreement shows little, and RPBE has no dispersion, so it binds large fragments too weakly. A star marks what is adsorbed. Each fragment is alone in its cell on a clean face, where a film that grows is crowded and rough. Energies are electronic, with no zero-point energy unless they say so. The slab is Ru32Si32, with its lowest 32 atoms held, in a cell of 0.97 nm² by 22.5 Å, with a dipole correction. Its k-mesh is 2×2 shifted for structures and 3×3 for energies, which are extrapolated from a Gaussian smearing of 0.2 eV. Each energy had a search for lower electronic states. rev-vdW-DF2's also tested for a magnet, and the other methods have spin only where it found one. Wavenumbers are with the slab held still, so by the reduced mass the stretch of a bond to one of its atoms is too low, by up to about half where that atom is much the lighter. Reactants and products are each at their lowest found, and apart, from runs that aren't among those timed here. Atoms count as bonded within 1.22 times the sum of their covalent radii plus 0.1 Å, and hollows of different stacking aren't told apart.", "search": "The learned potential PET-MAD began 18 scans and 40 guesses with the bonds half made, and refined the lowest, which it also tried at 24 other places. Another learned potential climbed from 32 copies of the lowest tops. DFT tried 1 of the lowest paths, and a lower one may exist. Moves between sites and conformers are taken to be faster than the step. One calculator jumped between all these structures, which is the likely cause of any warning on its trajectory's energy.", "known_errors": ["Against 15 barriers of small molecules on Ru, Rh, Ir and NiAl, derived from measurements (three are those of functionals that match molecular beams, one of them RPBE), the mean absolute error was 0.41 eV (46% of the mean size) in rev-vdW-DF2, 0.50 (55%) in r²SCAN+rVV10, 0.35 (39%) in optB88-vdW and 0.16 (18%) in RPBE. On average rev-vdW-DF2 put the 7 from the gas 0.56 eV (77%) too low, the 5 splittings on the surface 0.29 eV (31%) too low and the 3 recombinations 0.28 eV (22%) too high. In rev-vdW-DF2, 29 differences between them of over 0.2 eV (0.87 on average) were 58% off, and 86% had the right sign. So rev-vdW-DF2 missed our pass mark (0.2 eV and 25%, with differences under 50% off and 85% right in sign). RPBE met it. Trends between faces are barely tested. No measured case had a halogen, a precursor or a large ligand, or was on Mo or a silicide.", "A random 162 steps were searched again on PET-MAD alone, about three times as hard and from another seed. In rev-vdW-DF2 its top was over 0.1 eV lower (about 14% of a typical barrier) in 24, and that much higher in 11. Only 10 of the lower ones were converged saddles that lead to the products, and those were at most 0.5 eV lower.", "As a test of the program alone, VASP made r²SCAN+rVV10 single points on the same structures for 1099 steps of smaller fragments without spin. Its barriers differed from our DFT code's by a mean 0.004 eV (0.6% of their mean size), and by at most 0.03."], "outcome": "In DFT a rough band between a minimum of the reactants and one of the products showed no saddle above both, so the top is the highest minimum on it.", "top_above_the_reactants_eV": {"rev-vdW-DF2": 0.04, "r²SCAN+rVV10": 0.06, "optB88-vdW": 0.03, "RPBE": 0.02, "range": "0.04 eV, of values near zero (0.03 eV without RPBE)"}, "reaction_energy_eV": {"rev-vdW-DF2": -1.21, "r²SCAN+rVV10": -1.14, "optB88-vdW": -1.31, "RPBE": -1.47, "range": "0.33 eV, 26% of their mean size (0.17 eV without RPBE)", "signs": "agree"}, "rates": {"about": "By transition-state theory, at kT/h over the highest in free energy of the top and the two sides, with no tunnelling, diffusion or count of equivalent paths. Where two fragments meet, a constant is per site, and is to be multiplied by both coverages. The adsorbate's atoms vibrate harmonically on a rigid slab, with imaginary modes and those under 50 cm⁻¹ raised to that, which understates the entropy of what is loosely bound.", "°C": [200, 300, 400], "forward": {"rev-vdW-DF2_zero_point_change_to_the_top_eV": -0.01, "rev-vdW-DF2_prefactor_over_the_top_at_300_°C_per_s": "3.1e+13", "log10_rate_constant_per_s": {"rev-vdW-DF2": [13.0, 13.1, 13.1], "r²SCAN+rVV10": [12.8, 13.0, 13.1], "optB88-vdW": [13.0, 13.1, 13.1], "RPBE": [13.0, 13.1, 13.1], "range": [0.2, 0.1, 0.0], "range_without_RPBE": [0.2, 0.1, 0.0]}}, "backward": {"rev-vdW-DF2_zero_point_change_to_the_top_eV": -0.11, "rev-vdW-DF2_prefactor_over_the_top_at_300_°C_per_s": "1.8e+13", "log10_rate_constant_per_s": {"rev-vdW-DF2": [1.0, 3.1, 4.6], "r²SCAN+rVV10": [1.5, 3.6, 5.1], "optB88-vdW": [-0.1, 2.3, 3.9], "RPBE": [-1.8, 0.8, 2.7], "range": [3.3, 2.8, 2.4], "range_without_RPBE": [1.6, 1.3, 1.2]}}}, "in_rev-vdW-DF2": {"apart": {"HI*": "I to 1 Ru", "O*": "O to 2 Ru and 1 Si", "I*": "I to 2 Ru", "OH*": "O to 1 Si"}, "along_the_path": {"before": {"eV_against_the_top_on_the_structures_mesh": 0.0, "parting_I1–H2_Å": 1.65, "forming_H2–O3_Å": 3.58, "bonded": "I to 1 Ru; O to 2 Ru and 1 Si"}, "top": {"eV_against_the_top_on_the_structures_mesh": 0.0, "parting_I1–H2_Å": 1.65, "forming_H2–O3_Å": 3.58, "bonded": "I to 1 Ru; O to 2 Ru and 1 Si"}, "after": {"eV_against_the_top_on_the_structures_mesh": -1.06, "parting_I1–H2_Å": 2.82, "forming_H2–O3_Å": 0.98, "bonded": "I to 2 Ru; O to 1 Si"}}, "at_the_top": {"bonds_to_the_slab_Å": {"I1–Ru(s)": [2.76], "O3–Si(s)": [1.66], "O3–Ru(s)": [2.19, 2.19]}, "own_bonds_Å": {"I1–H2": 1.65}, "bader_charge_e": -1.16, "bader_charges_e": {"I1": 0.2, "H2": -0.04, "O3": -1.32}, "work_function_eV": {"clean": 5.14, "with_it": 4.56}, "d_band_centre_of_the_bonded_atoms_when_clean_eV": -1.33, "largest_move_of_a_slab_atom_Å": 0.29, "wavenumbers_cm-1": "15 30 42 91 286 347 407 636 2062", "structure_Å": "I1 0.00 0.00 2.73; H2 1.05 1.19 3.16; O3 3.44 -0.42 1.04; Ru(s) 0.03 0.18 -0.03; Si(s) 2.42 0.35 -0.03; Ru(s) 5.23 0.05 -0.13; Ru(s) 3.58 -2.26 -0.13"}}, "run_times": ["a search for a fragment's poses with the learned potential PET-MAD (66 atoms): 228 s on 16 vCPUs (AMD EPYC).", "a search for a step's saddles with the learned potential PET-MAD (67 atoms): 1,204 s on 16 vCPUs (AMD EPYC).", "rev-vdW-DF2 search for a saddle and its ends in our DFT code, with the learned potential PET-MAD choosing the steps, 2 runs (67 atoms): 175 to 971 s each on 16 vCPUs (AMD EPYC).", "rev-vdW-DF2 relaxation of a slab in our DFT code (64 atoms): 22 s on 16 vCPUs (AMD EPYC).", "rev-vdW-DF2 single point on a slab in our DFT code, with a search for lower electronic states, 3 runs (64 to 67 atoms): 13 to 136 s each on 16 vCPUs (AMD EPYC).", "r²SCAN+rVV10 single point on a slab in our DFT code, with a search for lower electronic states, 2 runs (64 to 67 atoms): 57 to 156 s each on 16 vCPUs (AMD EPYC).", "optB88-vdW single point on a slab in our DFT code, with a search for lower electronic states, 2 runs (64 to 67 atoms): 25 to 32 s each on 16 vCPUs (AMD EPYC).", "RPBE single point on a slab in our DFT code, with a search for lower electronic states, 2 runs (64 to 67 atoms): 15 to 32 s each on 16 vCPUs (AMD EPYC).", "searches for saddles and their ends with a learned potential, and not DFT (67 atoms): 29 s on one shared H100.", "rev-vdW-DF2 force constants of an adsorbate by finite differences in our DFT code (67 atoms): 198 s on 16 vCPUs (AMD EPYC)."]}